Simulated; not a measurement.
{"formula": "ErRhB4", "space_group": "Pbam", "property": "Bader charges", "method": {"name": "r²SCAN, with Bader's analysis of the density", "program": "our DFT code", "known_error": "In our tests on ten compounds of lanthanides with 4f in the core, our DFT code's charge on the lanthanide was 0.03 to 0.08 e higher than VASP's, and no other element's differed by more."}, "notes": ["A Bader charge is not an oxidation state: in a salt it's usually smaller, and in an alloy it also counts how the atoms share the space.", "Our own script averages the atoms' charges, and gives any maximum of the density on a bond between two like atoms of a non-metal or metalloid to those atoms.", "Electrons between the atoms, as in an electride, count as an atom's unless the density has a maximum there.", "The remaining notes are on the crystal's structure and ground state.", "Er is calculated as trivalent, with its 4f electrons held in the core, so their moment and levels are left out. Its PAW file is pslibrary's, regenerated with an added f projector that was set by agreement with VASP."], "structure": {"cell": {"a": 5.923, "b": 11.484, "c": 3.532}, "sites": [["Er", "4g", 0.1313, 0.1488, 0], ["Rh", "4g", 0.1425, 0.4053, 0], ["B", "4h", 0.0222, 0.6929, 0.5], ["B", "4h", 0.1126, 0.5471, 0.5], ["B", "4h", 0.1359, 0.9695, 0.5], ["B", "4h", 0.2094, 0.8128, 0.5]], "relaxed_in": "r²SCAN", "starting_structure": "a calculated one from the Materials Project"}, "values": {"mean_charges_e": {"Er": 1.76, "Rh": -0.15, "B": -0.4}, "mean_basin_volumes_Å3": {"Er": 12.8, "Rh": 14.1, "B": 8.3}}, "ground_state": {"method": "r²SCAN", "program": "our DFT code", "energy_above_hull_meV_per_atom": 0, "magnetic_order_without_4f_moments": "none"}, "run_times": {"this_property": ["Our DFT code, r²SCAN single point with Bader charges (24 atoms, 360 k-points): 31 s on 16 vCPUs (AMD EPYC)."]}}